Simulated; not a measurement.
{"formula": "PrZr3F15", "space_group": "R3m", "property": "refractive index and optical absorption", "method": {"name": "r²SCAN by independent particles, moved to HSE06's gap, without excitons, local fields, phonons or spin–orbit coupling", "program": "our DFT code"}, "notes": ["The 4f electrons of Pr are held in the core, so every transition from or to them is missing, and the real crystal can absorb light below these onsets.", "The onsets rest on HSE06's gap, which is too narrow in such halides, and leave out excitons, which lower a real edge and so take back part of that error. In our tests on five, that gap lay from 1.5 eV under the measured edge of absorption to 0.3 above it.", "Coordinates of k are in the reciprocal axes of the conventional cell.", "The remaining notes are on the crystal's structure and ground state.", "Pr is calculated as trivalent, with its 4f electrons held in the core, so their moment and levels are left out. Its PAW file is pslibrary's, regenerated with an added f projector that was set by agreement with VASP.", "Pr's filled 4f level can really lie above the anions' bands, and narrow the gap greatly.", "The gap in r²SCAN is usually too narrow, unless a real 4f level lies inside it."], "structure": {"cell": {"a": 12.355, "c": 6.183}, "sites": [["Pr", "3a", 0, 0, 0.0016], ["Zr", "9b", 0.1439, 0.8561, 0.496], ["F", "9b", 0.0741, 0.9259, 0.2868], ["F", "9b", 0.0794, 0.9206, 0.7359], ["F", "9b", 0.2197, 0.7803, 0.6797], ["F", "18c", 0.0803, 0.3748, 0.2725]], "relaxed_in": "r²SCAN", "starting_structure": "a measured one from the Crystallography Open Database"}, "values": {"refractive_index_at_long_wavelengths": 1.53, "electronic_permittivity": 2.34, "refractive_index_at_589_nm": 1.54, "refractive_index_at_589_nm_by_polarisation": {"across c": 1.54, "along c": 1.55}, "birefringence_at_long_wavelengths": 0.014, "birefringence_at_589_nm": 0.014, "abbe_number": 76, "onset_of_direct_absorption_at_1_per_μm_eV": 8.35, "onset_above_band_gap_eV": 0.04, "onset_of_direct_absorption_at_10_per_μm_eV": 8.53, "direct_absorption_at_589_nm_per_μm": 0, "efficiency_of_an_ideal_solar_cell_0.5_μm_thick_by_direct_absorption_percent": 0.0}, "ground_state": {"method": "r²SCAN", "program": "our DFT code", "energy_above_hull_meV_per_atom": 16, "magnetic_order_without_4f_moments": "none"}, "notes_on_the_results": {"notes": ["Every transition is moved up by 1.57 eV, which makes the least direct gap 8.35 eV, as in HSE06. The band gap in HSE06 is 8.32 eV, and without phonons nothing is absorbed between the two.", "The transition across r²SCAN's least direct gap, at a point near k = (0.68, 0.28, 0.31), is weak: its Kane energy 2|p|²/m is 0.06 eV, as a mean over polarisations (0.04 across c and 0.10 along c). The first transition at that point whose mean Kane energy is 1 eV or more lies 0.95 eV higher.", "Up to 15 eV, the mean ε₂, smoothed, has peaks of 2.8 at 9.7 eV, 2.9 at 12.0 eV and 3.1 at 13.0 eV."], "on_the_method": {"known_error": "We have no test with 4f electrons held in the core, and in our tests on 54 other crystals with direct gaps over 1.2 eV, it missed the refractive index measured below the gap by 3% on average."}}, "run_times": {"this_property": ["Our DFT code, HSE06 single point with band energies (19 atoms, 3×3×3 k-mesh, bands at 6 k-points): 86 s on 16 vCPUs (AMD EPYC).", "Our DFT code, r²SCAN single point with independent-particle optics, 2 runs (19 atoms, 80 k-points): 27 s (1 k-point for the optics, 64 empty bands) and 4.5 min (87 empty bands) on 4 vCPUs (AMD EPYC).", "Together these used 43 vCPU-minutes."]}}